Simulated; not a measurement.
{"formula": "TaV6Mo2", "space_group": "C2/m", "property": "electric field gradients and quadrupole couplings", "method": {"name": "r²SCAN", "program": "dft", "known_error": "In our tests on 74 crystals, none a known magnet or with a U, 83 quadrupole couplings lay typically 10% from the measured ones, but small ones can be far off, and in four salts with nearly degenerate d orbitals Fe's Mössbauer splittings were mostly 1.6 to 3 times too large."}, "notes": ["The gradients are for atoms at rest. Vzz is the tensor's principal value of largest size. A coupling is the size of eQVzz/h, for the isotope's tabulated quadrupole moment Q (Stone, IAEA, INDC(NDS)-0833, 2021). A site's number counts its element's sites in the structure's order.", "Spin–orbit coupling is left out, which can move the gradients at and beside Ta. In our tests it moved some heavy elements' by next to nothing, and Bi's in Bi₂Se₃ by over half.", "The gradients are those of the magnetic state, whose order, uneven filling of the orbitals or slight distortion can give a site a gradient or an asymmetry that the structure's symmetry forbids. Where it makes a site's atoms differ, the largest is given. An NQR line leaves out the hyperfine field of that order, which would split it."], "caution": "Some of these results are doubtful; see the notes after them.", "values": {"sites": {"Ta": {"Vzz_1e21_V_per_m2": -7.39, "asymmetry": 0.04, "isotope": "181Ta", "quadrupole_coupling_size_MHz": 567, "highest_NQR_line_MHz": 121}, "V1": {"Vzz_1e21_V_per_m2": -0.72, "asymmetry": 0.07, "Vzz_axis": "at 89° to its shortest bond (to V)", "isotope": "51V", "quadrupole_coupling_size_MHz": 0.905, "highest_NQR_line_MHz": 0.194}, "V2": {"Vzz_1e21_V_per_m2": -0.48, "asymmetry": 0.48, "Vzz_axis": "at 37° to its shortest bond (to Mo)", "isotope": "51V", "quadrupole_coupling_size_MHz": 0.607, "highest_NQR_line_MHz": 0.127}, "V3": {"Vzz_1e21_V_per_m2": -0.33, "asymmetry": 0.52, "Vzz_axis": "at 52° to its shortest bond (to Mo)", "isotope": "51V", "quadrupole_coupling_size_MHz": 0.417, "highest_NQR_line_MHz": 0.087}, "Mo": {"Vzz_1e21_V_per_m2": -2.31, "asymmetry": 0.88, "isotope": "95Mo", "quadrupole_coupling_size_MHz": 1.23, "highest_NQR_line_MHz": 0.332}}}, "structure": {"cell": {"a": 9.67, "b": 3.067, "c": 9.181, "beta": 108.41}, "sites": [["Ta", "2a", 0, 0, 0], ["V", "4i", 0.0085, 0, 0.3393], ["V", "4i", 0.3296, 0, 0.1198], ["V", "4i", 0.3373, 0, 0.4429], ["Mo", "4i", 0.3256, 0, 0.7682]], "relaxed_in": "r²SCAN", "starting_structure": "a calculated one from the Alexandria database"}, "ground_state": {"method": "r²SCAN", "program": "dft", "energy_above_hull_meV_per_atom": 57, "magnetic_order": "ferromagnetic", "kind_of_order_is_decided_in_this_method": false}, "notes_on_the_results": {"notes": ["By Löwdin's projections, V1's d orbitals hold 3.96 electrons, and dxy + dx²−y² − (dxz + dyz)/2 − dz² is +0.01, with z along the axis of Vzz; V2's d orbitals hold 3.94 electrons, and dxy + dx²−y² − (dxz + dyz)/2 − dz² is −0.06, with z along the axis of Vzz; V3's d orbitals hold 3.96 electrons, and dxy + dx²−y² − (dxz + dyz)/2 − dz² is −0.03, with z along the axis of Vzz. These counts move charge from anions to cations, so they compare only between sites with like neighbours, and to about 0.03 electron. A positive imbalance makes Vzz more positive, but uneven p orbitals, which aren't counted, often outweigh it.", "At Ta and Mo, a coarser mesh of k-points may change the gradient by up to a quarter, or by 0.04 × 10²¹ V/m² where it is small.", "Where the asymmetry is near 1, Vzz's sign and axis say little.", "The remaining notes are on the crystal's structure and ground state.", "The magnetic order is undecided, since the lowest states are too close to rank with confidence. DFT often gives a metal weak moments that the real one lacks, so this one's may not be real."]}, "run_times": {"this_property": ["r²SCAN single point with electric field gradients, 2 runs (9 atoms, spin-polarised): 76 s (1,715 k-points) and 3.1 min (3,240 k-points) on 16 vCPUs (AMD EPYC).", "r²SCAN single point (9 atoms, 800 k-points, spin-polarised): 78 s on 16 vCPUs (AMD EPYC).", "Together these used 91 vCPU-minutes."]}}